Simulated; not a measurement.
{"fragment": "CH3CHO", "formula": "C2H4O", "face": "Rh(111)", "about": "Part of a network of reactions for the thermal atomic layer deposition of Rh on itself. The slab was cut from the crystal at rev-vdW-DF2's lattice (a = 3.811 Å), and is 6.6 Å thick, with its lowest 50% of atoms held. In rev-vdW-DF2's tests of this slab with Cl, CO and an adatom, a finer k-mesh than the energies' moved an energy of adsorption by up to 0.01 eV (0.6%), a wider cell (where the site was the same) by 0.04 eV (2.1%), and more held layers by 0.06 eV (3.0%), where the percentages are of those energies' mean size. The clean slab has no moment in rev-vdW-DF2, but r²SCAN+rVV10 has a magnetic state that is 3 meV an atom lower, which isn't used.", "method": "Plane-wave PAW DFT. rev-vdW-DF2 made the structures and vibrations, from starts that learned potentials proposed, and r²SCAN+rVV10, optB88-vdW and RPBE are single points on those structures. optB88-vdW is close kin to rev-vdW-DF2, so their agreement shows little, and RPBE has no dispersion, so it binds large fragments too weakly. A star marks what is adsorbed. Each fragment is alone in its cell on a clean face, where a film that grows is crowded and rough. Energies are electronic, with no zero-point energy unless they say so. The slab is Rh64, with its lowest 32 atoms held, in a cell of 1.01 nm² by 25 Å, with a dipole correction. Its k-mesh is 2×2 shifted for structures and 3×3 shifted for energies, which are extrapolated from a Gaussian smearing of 0.2 eV. Each energy had a search for lower electronic states. rev-vdW-DF2's also tested for a magnet, and the other methods have spin only where it found one. Free molecules and solids were relaxed in rev-vdW-DF2 too, in cells and meshes of their own, and each method has one cutoff for them and the slab. Atoms count as bonded within 1.22 times the sum of their covalent radii plus 0.1 Å, and hollows of different stacking aren't told apart. Wavenumbers are with the slab held still, so by the reduced mass the stretch of a bond to one of its atoms is too low, by up to about half where that atom is much the lighter.", "search": "The learned potential PET-MAD relaxed 112 starts, which were made by docking it at random sites. It then tried 64 changes to the lowest. Another learned potential relaxed 144 more starts. DFT relaxed 5 of the proposed structures.", "known_errors": ["Against 9 binding energies of H, O and small molecules on Ru, Rh and Ir, derived from measurements, the mean absolute error was 0.33 eV (29% of the mean size) in rev-vdW-DF2, 0.49 (43%) in r²SCAN+rVV10, 0.33 (29%) in optB88-vdW and 0.29 (25%) in RPBE. In rev-vdW-DF2, all of them were too strong. RPBE's error is mostly that of NH₃ and two alkanes, which it binds too weakly or not at all. In rev-vdW-DF2, 7 differences between them of over 0.2 eV (0.61 on average) were 25% off, and 100% had the right sign. So rev-vdW-DF2 missed our pass mark (0.2 eV and 25%, with differences under 50% off and 85% right in sign). Trends between faces are barely tested. No measured case had a halogen, a precursor or a large ligand, or was on Mo or a compound.", "A random 75 early fragments were searched again, about three times as hard and from another seed. In rev-vdW-DF2 that found a state over 0.1 eV lower (3% of a mean formation energy) in 6 of them, by at most 0.8 eV. The larger ones among them had had about 50 to 65 starts on PET-MAD, where later ones have 112."], "first_starts_that_became_something_else_on_PET-MAD": {"CH3CO* + H*": 4}, "adsorption_energy_eV": {"reaction": "CH3CHO(g) → CH3CHO*", "rev-vdW-DF2": -1.0, "r²SCAN+rVV10": -1.28, "optB88-vdW": -1.0, "RPBE": 0.02, "range": "1.30 eV, 158% of their mean size (0.28 eV without RPBE)", "signs": "too near zero to tell"}, "formation_energy_eV": {"reaction": "2 CH4(g) + H2O(g) → CH3CHO* + 3 H2(g)", "rev-vdW-DF2": 1.55, "r²SCAN+rVV10": 1.6, "optB88-vdW": 1.48, "RPBE": 2.72, "range": "1.24 eV, 67% of their mean size (0.12 eV without RPBE)", "signs": "agree"}, "desorption": {"about": "Whole, by detailed balance with an ideal gas, assuming that every collision sticks with no barrier, on 15 sites a nm². It may react sooner. The adsorbate's atoms vibrate harmonically on a rigid slab, with imaginary modes and those under 50 cm⁻¹ raised to that, which understates the entropy of what is loosely bound.", "°C": [200, 300, 400], "rev-vdW-DF2_zero_point_change_on_adsorbing_eV": 0.04, "free_energy_of_adsorption_at_10_Pa_eV": {"rev-vdW-DF2": [0.36, 0.63, 0.9], "r²SCAN+rVV10": [0.08, 0.35, 0.62], "optB88-vdW": [0.35, 0.62, 0.9]}, "log10_rate_constant_per_s": {"rev-vdW-DF2": [7.9, 9.6, 10.7], "r²SCAN+rVV10": [4.9, 7.1, 8.7], "optB88-vdW": [7.8, 9.5, 10.7], "range": [3.0, 2.5, 2.0]}, "unbound_at_this_structure_or_too_weakly_bound_for_a_rate_in": ["RPBE"]}, "in_rev-vdW-DF2": {"bonded": "C to 1 Rh; O to 2 Rh", "bonds_to_the_slab_Å": {"C5–Rh(s)": [2.09], "O7–Rh(s)": [2.13, 2.15]}, "own_bonds_Å": {"C1–H2": 1.11, "C1–H3": 1.11, "C1–H4": 1.1, "C1–C5": 1.51, "C5–H6": 1.11, "C5–O7": 1.39}, "bader_charge_e": -0.39, "bader_charges_e": {"C1": 0.02, "H2": 0.02, "H3": 0.01, "H4": 0.02, "C5": 0.43, "H6": 0.04, "O7": -0.93}, "work_function_eV": {"clean": 5.43, "with_it": 5.02}, "d_band_centre_of_the_bonded_atoms_when_clean_eV": -1.77, "largest_move_of_a_slab_atom_Å": 0.09, "wavenumbers_cm-1": "94 132 198 215 220 344 450 505 797 870 998 1055 1092 1286 1334 1393 1408 2871 2898 2935 3020", "poses_and_their_eV_above_it_on_the_structures_mesh": [["C to 1 Rh; O to 2 Rh", 0.0], ["O to 1 Rh", 0.36]], "structure_Å": "C1 0.00 0.00 2.90; H2 -0.04 0.54 3.87; H3 0.98 0.22 2.44; H4 -0.06 -1.08 3.10; C5 -1.15 0.43 2.03; H6 -2.14 0.14 2.43; O7 -1.14 1.79 1.71; Rh(s) -1.12 -0.34 0.09; Rh(s) -2.47 2.06 0.06; Rh(s) 0.21 2.06 0.06"}, "doubts": ["Some of these results are doubtful; see the notes after them."], "notes_on_the_results": {"doubts": ["In DFT 1 of its 5 starts didn't stay whole, and the lowest of those became CH3CO* + H*, so this minimum may be a high and short-lived one, whose energy is no guide to how strongly the face binds it."]}, "run_times": ["a search for a fragment's poses with the learned potential PET-MAD (71 atoms): 373 s on 16 vCPUs (AMD EPYC).", "relaxations with a learned potential, and not DFT (71 atoms): 17 s on one shared H100.", "rev-vdW-DF2 relaxation of a slab, 6 runs (64 to 71 atoms): 27 to 218 s each on 16 vCPUs (AMD EPYC).", "rev-vdW-DF2 single point on a slab, with a search for lower electronic states, 3 runs (64 to 71 atoms): 18 to 478 s each on 16 vCPUs (AMD EPYC).", "r²SCAN+rVV10 single point on a slab, with a search for lower electronic states, 2 runs (64 to 71 atoms): 101 to 235 s each on 16 vCPUs (AMD EPYC).", "optB88-vdW single point on a slab, with a search for lower electronic states, 2 runs (64 to 71 atoms): 40 to 83 s each on 16 vCPUs (AMD EPYC).", "RPBE single point on a slab, with a search for lower electronic states, 2 runs (64 to 71 atoms): 29 to 54 s each on 16 vCPUs (AMD EPYC).", "rev-vdW-DF2 force constants of an adsorbate by finite differences in the DFT code, 2 runs (71 atoms): 466 to 634 s each on 16 vCPUs (AMD EPYC)."]}